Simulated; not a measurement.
{"property": "how strain changes a hop's barrier", "host": "fcc Al", "formula": "Al", "defect": "an interstitial F", "symbol": "F_i", "method": "Plane-wave PAW DFT, in a supercell of 108 sites with 6×6×6 k-points, Methfessel–Paxton smearing of 0.2 eV and the defect's own symmetry, at 0 K and without vibrations, dispersion or spin–orbit coupling. The starts are the lowest form and the highest saddle of the lowest path for long-range travel that a search with elastic bands had found in r²SCAN, without strain and with an older build. PBEsol relaxed the atoms to 0.005 eV/Å without strain, and to 0.01 at each strain of the series. The saddle, to twice those forces, came from a minimum-mode search on 2×2×2 k-points that tested its curvature and order once but not its ends, and was mostly followed by relaxations across that mode and our own Newton steps along it. r²SCAN and RPBE each moved the atoms again, without strain. Each method has its own lattice and elastic constants, and its cutoff's middle is 510 eV in PBEsol, 570 eV in r²SCAN and 510 eV in RPBE. Each relaxed cell was searched for lower electronic states of that symmetry. A strained one starts from the unstrained structure and magnetic order, so another form may come lower under strain. Dipoles come from the stress less the perfect supercell's, averaged over the defect's own symmetry.", "known_error": "This kind missed its check against measurements. The main methods missed five measured migration volumes, all small and four of them in metals, by 93% of their mean size on average, and one in its sign. PBEsol came within 15% on average of ten activation volumes of diffusion in Cu, Ag, Au and Al, but those are mostly the vacancy's formation. Five interstitials' anisotropies at rest in bcc metals came within 4% on average, though four were measured only as one range. No compound or saddle's anisotropy was checked. The k-mesh suits the barrier and the migration volume, in which its error mostly cancels, but is coarse for each state's own relaxation volume and dipole. ", "definitions": "Strain and stress are positive in tension. The conventional cell's a lies along x and its b in the plane of x and y, and tensors are listed as xx, yy, zz, yz, xz and xy. The elastic dipole is minus the formation energy's slope in the strain, with the atoms' chemical potentials fixed. The relaxation volume is that energy's slope in the pressure, where 1 Å³ is 6.24 meV/GPa. It's the crystal's change of volume at a fixed number of sites. An atom's listed neighbours are only its nearest, and may leave out bonds that are over about a tenth longer. The barrier is the saddle's energy over the lowest form's, which needn't lie beside it, and leaves out the defect's formation. The migration dipole is the saddle's less the mean over the lowest form's orientations, and a positive migration volume means that pressure raises the barrier. Under biaxial strain the crystal is a film on the named plane with a free face, and under uniaxial stress a bar along the named direction with free sides, both by linear elasticity. Slopes are for the printed orientation under each equivalent plane or direction. The series takes at each sign the one that lowers the energy most, as if the defect could turn, and does so for the form and the saddle separately, so it gives the easiest copy of this hop, which needn't be enough for long-range travel. The barrier's slopes hold only while a strain splits the lowest form's orientations by less than kT.", "notes": [], "host_crystal": {"space_group": "Fm-3m", "a_b_c_Å": {"PBEsol": [4.014, 4.014, 4.014], "r²SCAN": [3.994, 3.994, 3.994], "RPBE": [4.065, 4.065, 4.065]}, "volume_per_atom_Å3": {"PBEsol": 16.17, "r²SCAN": 15.93, "RPBE": 16.8}, "bulk_modulus_GPa": {"PBEsol": 82, "r²SCAN": 92, "RPBE": 76}, "elastic_constants_in_PBEsol_GPa": {"C11": 119, "C12": 64, "C44": 36}}, "lowest_form": {"structure_in_PBEsol": {"point_group_within_0.04_Å": "-43m", "in_words": "One F lies between the sites, with 4 Al at 2.02 Å.", "nearest_atoms_Å": ["F 0.00 0.00 0.00", "Al -1.17 1.17 1.17", "Al -1.17 -1.17 -1.17", "Al 1.17 1.17 -1.17", "Al 1.17 -1.17 1.17"]}, "Bader_charges_and_volumes_in_PBEsol": "F -1.16 e and 11.1 Å³", "elastic_dipole_eV": {"PBEsol": [6.9, 6.9, 6.9, 0.0, 0.0, 0.0], "r²SCAN": [7.8, 7.8, 7.8, 0.0, 0.0, 0.0], "RPBE": [7.0, 7.0, 7.0, 0.0, 0.0, 0.0]}, "relaxation_volume_Å3": {"PBEsol": 13.5, "r²SCAN": 13.6, "RPBE": 14.9}}, "saddle": {"structure_in_PBEsol": {"point_group_within_0.04_Å": "mmm", "in_words": "One F lies between the sites, with 2 Al at 1.82 Å. The host's other largest moves are Al by 0.40 Å and Al by 0.40 Å.", "nearest_atoms_Å": ["F 0.00 0.00 0.00", "Al 0.00 -1.29 -1.29", "Al 0.00 1.29 1.29"]}, "Bader_charges_and_volumes_in_PBEsol": "F -1.13 e and 11.3 Å³", "elastic_dipole_eV": {"PBEsol": [9.2, 8.6, 8.6, 0.9, 0.0, 0.0], "r²SCAN": [10.6, 10.0, 10.0, 0.5, 0.0, 0.0], "RPBE": [9.4, 8.7, 8.7, 0.6, 0.0, 0.0]}, "relaxation_volume_Å3": {"PBEsol": 17.2, "r²SCAN": 17.9, "RPBE": 19.0}}, "hop": {"largest_moves_between_its_ends": "F by (-2.0, 0.0, 0.0) Å", "barrier_eV": {"PBEsol": 0.49, "r²SCAN": 0.56, "RPBE": 0.44}, "migration_dipole_eV": {"PBEsol": [2.3, 1.7, 1.7, 0.9, 0.0, 0.0], "r²SCAN": [2.8, 2.2, 2.2, 0.5, 0.0, 0.0], "RPBE": [2.4, 1.7, 1.7, 0.6, 0.0, 0.0]}, "migration_volume_Å3": {"PBEsol": 3.7, "r²SCAN": 4.3, "RPBE": 4.1}, "slopes_of_the_barrier": {"meV_per_%_of_biaxial_strain": {"(1 1 1), (1 -1 -1)": {"PBEsol": -9, "r²SCAN": -23, "RPBE": -13}, "(1 1 -1), (1 -1 1)": {"PBEsol": -33, "r²SCAN": -35, "RPBE": -29}}, "meV_per_%_of_strain_under_uniaxial_stress": {"[1 0 0]": {"PBEsol": -11, "r²SCAN": -14, "RPBE": -12}, "[0 1 0], [0 0 1]": {"PBEsol": -3, "r²SCAN": -6, "RPBE": -3}}}, "classical_rates_with_an_assumed_prefactor_of_1e13_per_s": {"at_400_°C": {"log10_of_hops_per_s": {"PBEsol": 9.4, "r²SCAN": 8.8, "RPBE": 9.7}, "factor_at_1_GPa_of_pressure": {"PBEsol": 0.67, "r²SCAN": 0.63, "RPBE": 0.64}, "range_of_the_methods_in_decades": 0.9}}}, "agreement_of_the_methods": "Each of the defect's volumes and slopes has 3 methods. Of the 6 that aren't close to zero, they agree on every sign, and their range is a median 16% of the largest size.", "series_in_PBEsol": {"hydrostatic_pressure": {"volume_change_%": [-1.5, 0.0, 1.5], "pressure_GPa": [1.28, 0.0, -1.19], "lowest_form": {"mean_distance_from_F_to_its_4_nearest_Al_Å": [2.012, 2.022, 2.032]}, "saddle": {"mean_distance_from_F_to_its_2_nearest_Al_Å": [1.816, 1.822, 1.826]}, "barrier_eV": [0.514, 0.486, 0.458]}, "biaxial_strain_on_(1 1 1)_unless_another_is_named": {"strain_%": [-2.0, -1.0, 0.0, 1.0, 2.0], "stress_GPa": [-3.16, -1.48, 0.0, 1.28, 2.36], "volume_change_per_unit_strain": 1.12, "lowest_form": {"mean_distance_from_F_to_its_4_nearest_Al_Å": [2.006, 2.014, 2.022, 2.03, 2.039]}, "saddle": {"plane": ["(1 1 1)", "(1 1 1)", null, "(1 1 -1)", "(1 1 -1)"], "mean_distance_from_F_to_its_2_nearest_Al_Å": [1.83, 1.825, 1.822, 1.833, 1.844]}, "barrier_eV": [0.473, 0.487, 0.486, 0.456, 0.434]}, "uniaxial_stress_along_[1 0 0]_unless_another_is_named": {"strain_%": [-1.0, 0.0, 1.0], "stress_GPa": [-0.74, 0.0, 0.73], "volume_change_per_unit_strain": 0.3, "lowest_form": {"mean_distance_from_F_to_its_4_nearest_Al_Å": [2.019, 2.022, 2.024]}, "saddle": {"direction": ["[0 1 0]", null, "[1 0 0]"], "mean_distance_from_F_to_its_2_nearest_Al_Å": [1.819, 1.822, 1.817]}, "barrier_eV": [0.488, 0.486, 0.473]}}, "run_times": ["PBEsol relaxation and search for lower states of the perfect supercell, in the DFT code (108 atoms): 44 s on 16 vCPUs (AMD EPYC).", "PBEsol relaxation and search for lower states, in the DFT code (109 atoms): 163 s on 16 vCPUs (AMD EPYC).", "PBEsol relaxations and searches for lower states under strain of the perfect supercell, in the DFT code, 5 runs (108 atoms): 124 to 353 s each on 16 vCPUs (AMD EPYC).", "PBEsol relaxations and searches for lower states under strain, in the DFT code, 2 runs (109 atoms): 252 to 470 s each on 16 vCPUs (AMD EPYC).", "PBEsol relaxations and searches for lower states under strain, in the DFT code, in which at least one calculation stopped for want of memory (109 atoms): 329 s on 16 vCPUs (AMD EPYC).", "PBEsol relaxations and searches for lower states under strain, in the DFT code (109 atoms): 666 s on 32 vCPUs (AMD EPYC).", "PBEsol saddle search, in the DFT code (109 atoms): 231 s on 16 vCPUs (AMD EPYC).", "PBEsol saddle search and search for lower states, in the DFT code (109 atoms): 282 s on 16 vCPUs (AMD EPYC).", "PBEsol saddle searches and searches for lower states under strain, in the DFT code (109 atoms): 518 s on 16 vCPUs (AMD EPYC).", "PBEsol saddle searches and searches for lower states under strain, in the DFT code, in which at least one calculation stopped for want of memory, 2 runs (109 atoms): 339 to 526 s each on 16 vCPUs (AMD EPYC).", "PBEsol saddle searches and searches for lower states under strain, in the DFT code, 2 runs (109 atoms): 311 to 1,009 s each on 32 vCPUs (AMD EPYC).", "r²SCAN relaxation and search for lower states of the perfect supercell, in the DFT code (108 atoms): 62 s on 16 vCPUs (AMD EPYC).", "r²SCAN relaxation and search for lower states, in the DFT code (109 atoms): 249 s on 16 vCPUs (AMD EPYC).", "r²SCAN saddle search and search for lower states, in the DFT code (109 atoms): 552 s on 16 vCPUs (AMD EPYC).", "RPBE relaxation and search for lower states of the perfect supercell, in the DFT code (108 atoms): 35 s on 16 vCPUs (AMD EPYC).", "RPBE relaxation and search for lower states, in the DFT code (109 atoms): 132 s on 16 vCPUs (AMD EPYC).", "RPBE saddle search and search for lower states, in the DFT code (109 atoms): 254 s on 16 vCPUs (AMD EPYC)."]}